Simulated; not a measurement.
{"material": "amorphous Ga₀.₇Zr₀.₃O₁.₆₅ on GaN", "family": "amorphous insulators on GaN and silicon carbide", "design": {"channel": "GaN", "host": "Ga", "guest": "Zr", "share": 0.3, "nitrogen": 0}, "what": "one periodic stack of amorphous Ga₀.₇Zr₀.₃O₁.₆₅ and GaN(0001), with two interfaces", "formula": "Ga152Zr14H18N120O85", "method": "Quenched from the melt with the learned potential PET-MAD, and partly relaxed in r²SCAN with the channel's inner planes held. The barriers use this stack's line-up, HSE06 edges for the channel, and dielectric-dependent PBE0 edges for the vibrating glass. The channel is two mirrored halves, whose backs are capped with hydrogen and face each other across a gap.", "check_against_measurements": {"summary": "Barriers for holes were compared with 18 photoemission values from three groups, mostly of simple oxides on GaN. A change of insulator within one group's values was 0.63 eV off, against 1.03 eV for predicting no change, but among the metal oxides alone it was hardly better than predicting no change. Barriers for electrons failed the same check (1.6 eV off, no better than no change), and oxynitrides, the interface's own dipole and the other properties are unchecked.", "properties": {"barrier for holes": {"bar": "missed, with an error in a change of 0.63 eV, where 0.5 was allowed and predicting no change gives 1.03", "least_change_taken_as_resolved": "0.65 eV"}}, "failed": {"barrier for electrons": "an error in a change of 1.63 eV, against a bar of 0.50 and 1.60 for predicting no change"}}, "known_limit": "Against 12 measured cases on GaN and SiC, ten of this method's conduction edges were within about 0.8 eV, as often high as low. MgO's was about 3 eV too low, and that of an oxide of Al and Ti 1.5 eV too high. So a change in the barrier for electrons between insulators was no better than predicting none.", "caveats": ["By our own rule, a cell is partly crystallised if its cations' strongest Bragg peak is over half a perfect crystal's. Glassy ones have 0.15 to 0.4 of it, and some lie between.", "The hybrid's gaps of these glasses can miss those of real films by about 2 eV either way. Silica's is 9.9 eV against a measured 8.9 (Afanas'ev and Stesmans, 2000), and MgO's barriers on GaN are 2.3 eV for holes and 0.1 for electrons, against a measured 1.2 and 2.8 (Supardan and colleagues, 2019)."], "against_photoemission": "This very pair wasn't compared. In the check's Ga₂O₃ on GaN, the insulator's conduction edge over the channel's valence edge is 0.38 eV below one group's measured value, and the barrier for holes is within 0.1 eV of one group's measured value. This design may miss by another amount.", "quench_ps": 13.8, "partly_crystallised": false, "strongest_bragg_peak_of_the_cations": 0.221, "barriers_ev": {"electrons": 1.027, "holes": 1.121}, "r2scan_gap_at_one_k_point_ev": 2.325, "largest_force_left_ev_angstrom": 0.109, "structure_from_learned_potential": {"lattice_angstrom": [[9.567, 5.524, 0.0], [-9.567, 5.524, 0.0], [0.0, 0.0, 46.03]], "sites_fractional": [["Ga", 0.9989, 0.5003, 0.6068], ["Ga", 0.1679, 0.8318, 0.6066], ["Ga", 0.0045, 0.9996, 0.6107], ["Ga", 0.1655, 0.3363, 0.6099], ["Ga", 0.3342, 0.6692, 0.6116], ["Ga", 0.3334, 0.1698, 0.6075], ["Ga", 0.5098, 0.5037, 0.6111], ["Ga", 0.6611, 0.8284, 0.613], ["Ga", 0.4945, 0.9955, 0.6084], ["Ga", 0.6688, 0.3304, 0.6079], ["Ga", 0.8413, 0.668, 0.6084], ["Ga", 0.837, 0.1658, 0.6105], ["N", 0.1697, 0.6656, 0.5942], ["N", 0.3339, 0.0036, 0.5946], ["N", 0.1649, 0.1687, 0.5955], ["N", 0.3394, 0.502, 0.598], ["N", 0.4991, 0.832, 0.5958], ["N", 0.5037, 0.3362, 0.5954], ["N", 0.6719, 0.6689, 0.5965], ["N", 0.8328, 0.995, 0.5983], ["N", 0.6674, 0.1618, 0.5959], ["N", 0.8308, 0.4974, 0.5943], ["N", 0.003, 0.8364, 0.5945], ["N", 0.9987, 0.3301, 0.5948], ["Ga", 0.1679, 0.6665, 0.5526], ["Ga", 0.3337, 0.0006, 0.5525], ["Ga", 0.1657, 0.1667, 0.5532], ["Ga", 0.3345, 0.5007, 0.5543], ["Ga", 0.4999, 0.8325, 0.5536], ["Ga", 0.5008, 0.3346, 0.553], ["Ga", 0.6671, 0.6672, 0.5539], ["Ga", 0.8328, 0.9986, 0.5545], ["Ga", 0.6671, 0.1657, 0.5532], ["Ga", 0.8329, 0.4998, 0.5524], ["Ga", 0.0002, 0.8342, 0.5526], ["Ga", 0.9996, 0.3321, 0.5529], ["N", 0.0, 0.5, 0.5392], ["N", 0.1667, 0.8333, 0.5392], ["N", 0.0, 0.0, 0.5392], ["N", 0.1667, 0.3333, 0.5392], ["N", 0.3333, 0.6667, 0.5392], ["N", 0.3333, 0.1667, 0.5392], ["N", 0.5, 0.5, 0.5392], ["N", 0.6667, 0.8333, 0.5392], ["N", 0.5, 0.0, 0.5392], ["N", 0.6667, 0.3333, 0.5392], ["N", 0.8333, 0.6667, 0.5392], ["N", 0.8333, 0.1667, 0.5392], ["Ga", 0.0, 0.5, 0.4967], ["Ga", 0.1667, 0.8333, 0.4967], ["Ga", 0.0, 0.0, 0.4967], ["Ga", 0.1667, 0.3333, 0.4967], ["Ga", 0.3333, 0.6667, 0.4967], ["Ga", 0.3333, 0.1667, 0.4967], ["Ga", 0.5, 0.5, 0.4967], ["Ga", 0.6667, 0.8333, 0.4967], ["Ga", 0.5, 0.0, 0.4967], ["Ga", 0.6667, 0.3333, 0.4967], ["Ga", 0.8333, 0.6667, 0.4967], ["Ga", 0.8333, 0.1667, 0.4967], ["N", 0.1667, 0.6667, 0.4828], ["N", 0.3333, 1.0, 0.4828], ["N", 0.1667, 0.1667, 0.4828], ["N", 0.3333, 0.5, 0.4828], ["N", 0.5, 0.8333, 0.4828], ["N", 0.5, 0.3333, 0.4828], ["N", 0.6667, 0.6667, 0.4828], ["N", 0.8333, 1.0, 0.4828], ["N", 0.6667, 0.1667, 0.4828], ["N", 0.8333, 0.5, 0.4828], ["N", 0.0, 0.8333, 0.4828], ["N", 1.0, 0.3333, 0.4828], ["Ga", 0.1667, 0.6667, 0.4403], ["Ga", 0.3333, 1.0, 0.4403], ["Ga", 0.1667, 0.1667, 0.4403], ["Ga", 0.3333, 0.5, 0.4403], ["Ga", 0.5, 0.8333, 0.4403], ["Ga", 0.5, 0.3333, 0.4403], ["Ga", 0.6667, 0.6667, 0.4403], ["Ga", 0.8333, 1.0, 0.4403], ["Ga", 0.6667, 0.1667, 0.4403], ["Ga", 0.8333, 0.5, 0.4403], ["Ga", 0.0, 0.8333, 0.4403], ["Ga", 1.0, 0.3333, 0.4403], ["N", 0.0, 0.5, 0.4264], ["N", 0.1667, 0.8333, 0.4264], ["N", 0.0, 0.0, 0.4264], ["N", 0.1667, 0.3333, 0.4264], ["N", 0.3333, 0.6667, 0.4264], ["N", 0.3333, 0.1667, 0.4264], ["N", 0.5, 0.5, 0.4264], ["N", 0.6667, 0.8333, 0.4264], ["N", 0.5, 0.0, 0.4264], ["N", 0.6667, 0.3333, 0.4264], ["N", 0.8333, 0.6667, 0.4264], ["N", 0.8333, 0.1667, 0.4264], ["Ga", 0.0, 0.5, 0.3839], ["Ga", 0.1667, 0.8333, 0.3839], ["Ga", 0.0, 0.0, 0.3839], ["Ga", 0.1667, 0.3333, 0.3839], ["Ga", 0.3333, 0.6667, 0.3839], ["Ga", 0.3333, 0.1667, 0.3839], ["Ga", 0.5, 0.5, 0.3839], ["Ga", 0.6667, 0.8333, 0.3839], ["Ga", 0.5, 0.0, 0.3839], ["Ga", 0.6667, 0.3333, 0.3839], ["Ga", 0.8333, 0.6667, 0.3839], ["Ga", 0.8333, 0.1667, 0.3839], ["N", 0.1667, 0.6667, 0.3699], ["N", 0.3333, 1.0, 0.3699], ["N", 0.1667, 0.1667, 0.3699], ["N", 0.3333, 0.5, 0.3699], ["N", 0.5, 0.8333, 0.3699], ["N", 0.5, 0.3333, 0.3699], ["N", 0.6667, 0.6667, 0.3699], ["N", 0.8333, 1.0, 0.3699], ["N", 0.6667, 0.1667, 0.3699], ["N", 0.8333, 0.5, 0.3699], ["N", 0.0, 0.8333, 0.3699], ["N", 1.0, 0.3333, 0.3699], ["H", 0.3333, 1.0, 0.3478], ["H", 0.1667, 0.1667, 0.3478], ["H", 0.3333, 0.5, 0.3478], ["H", 0.5, 0.8333, 0.3478], ["H", 0.6667, 0.6667, 0.3478], ["H", 0.6667, 0.1667, 0.3478], ["H", 0.8333, 0.5, 0.3478], ["H", 0.0, 0.8333, 0.3478], ["H", 1.0, 0.3333, 0.3478], ["Ga", 0.9981, 0.4995, 0.9994], ["Ga", 0.1663, 0.8305, 0.001], ["Ga", 0.9975, 0.9971, 0.999], ["Ga", 0.1664, 0.3349, 0.9997], ["Ga", 0.3313, 0.6653, 0.0007], ["Ga", 0.3281, 0.1609, 0.0025], ["Ga", 0.4956, 0.4997, 0.0029], ["Ga", 0.6648, 0.833, 0.9981], ["Ga", 0.5034, 0.9999, 0.9981], ["Ga", 0.6613, 0.3319, 0.0002], ["Ga", 0.8332, 0.6695, 0.0029], ["Ga", 0.8316, 0.1724, 0.0001], ["N", 0.1637, 0.664, 0.0142], ["N", 0.3357, 0.997, 0.0139], ["N", 0.1617, 0.1649, 0.0135], ["N", 0.3289, 0.4996, 0.0153], ["N", 0.5001, 0.8328, 0.0132], ["N", 0.4956, 0.3303, 0.0148], ["N", 0.6642, 0.6685, 0.0144], ["N", 0.8319, 0.0017, 0.012], ["N", 0.6636, 0.1676, 0.0142], ["N", 0.8306, 0.4981, 0.0135], ["N", 0.0024, 0.8359, 0.015], ["N", 0.0007, 0.3355, 0.0141], ["Ga", 0.1662, 0.666, 0.0564], ["Ga", 0.3346, 0.9992, 0.0563], ["Ga", 0.1655, 0.1666, 0.0563], ["Ga", 0.3321, 0.4999, 0.057], ["Ga", 0.5005, 0.8336, 0.0558], ["Ga", 0.5, 0.3328, 0.0569], ["Ga", 0.6662, 0.6676, 0.0567], ["Ga", 0.8331, 0.0001, 0.0555], ["Ga", 0.6659, 0.1664, 0.0563], ["Ga", 0.8332, 0.4991, 0.0563], ["Ga", 0.0011, 0.8345, 0.0569], ["Ga", 0.0004, 0.3339, 0.0562], ["N", 0.0, 0.5, 0.0703], ["N", 0.1667, 0.8333, 0.0703], ["N", 0.0, 0.0, 0.0703], ["N", 0.1667, 0.3333, 0.0703], ["N", 0.3333, 0.6667, 0.0703], ["N", 0.3333, 0.1667, 0.0703], ["N", 0.5, 0.5, 0.0703], ["N", 0.6667, 0.8333, 0.0703], ["N", 0.5, 0.0, 0.0703], ["N", 0.6667, 0.3333, 0.0703], ["N", 0.8333, 0.6667, 0.0703], ["N", 0.8333, 0.1667, 0.0703], ["Ga", 0.0, 0.5, 0.1128], ["Ga", 0.1667, 0.8333, 0.1128], ["Ga", 0.0, 0.0, 0.1128], ["Ga", 0.1667, 0.3333, 0.1128], ["Ga", 0.3333, 0.6667, 0.1128], ["Ga", 0.3333, 0.1667, 0.1128], ["Ga", 0.5, 0.5, 0.1128], ["Ga", 0.6667, 0.8333, 0.1128], ["Ga", 0.5, 0.0, 0.1128], ["Ga", 0.6667, 0.3333, 0.1128], ["Ga", 0.8333, 0.6667, 0.1128], ["Ga", 0.8333, 0.1667, 0.1128], ["N", 0.1667, 0.6667, 0.1268], ["N", 0.3333, 1.0, 0.1268], ["N", 0.1667, 0.1667, 0.1268], ["N", 0.3333, 0.5, 0.1268], ["N", 0.5, 0.8333, 0.1268], ["N", 0.5, 0.3333, 0.1268], ["N", 0.6667, 0.6667, 0.1268], ["N", 0.8333, 1.0, 0.1268], ["N", 0.6667, 0.1667, 0.1268], ["N", 0.8333, 0.5, 0.1268], ["N", 0.0, 0.8333, 0.1268], ["N", 1.0, 0.3333, 0.1268], ["Ga", 0.1667, 0.6667, 0.1693], ["Ga", 0.3333, 1.0, 0.1693], ["Ga", 0.1667, 0.1667, 0.1693], ["Ga", 0.3333, 0.5, 0.1693], ["Ga", 0.5, 0.8333, 0.1693], ["Ga", 0.5, 0.3333, 0.1693], ["Ga", 0.6667, 0.6667, 0.1693], ["Ga", 0.8333, 1.0, 0.1693], ["Ga", 0.6667, 0.1667, 0.1693], ["Ga", 0.8333, 0.5, 0.1693], ["Ga", 0.0, 0.8333, 0.1693], ["Ga", 1.0, 0.3333, 0.1693], ["N", 0.0, 0.5, 0.1832], ["N", 0.1667, 0.8333, 0.1832], ["N", 0.0, 0.0, 0.1832], ["N", 0.1667, 0.3333, 0.1832], ["N", 0.3333, 0.6667, 0.1832], ["N", 0.3333, 0.1667, 0.1832], ["N", 0.5, 0.5, 0.1832], ["N", 0.6667, 0.8333, 0.1832], ["N", 0.5, 0.0, 0.1832], ["N", 0.6667, 0.3333, 0.1832], ["N", 0.8333, 0.6667, 0.1832], ["N", 0.8333, 0.1667, 0.1832], ["Ga", 0.0, 0.5, 0.2257], ["Ga", 0.1667, 0.8333, 0.2257], ["Ga", 0.0, 0.0, 0.2257], ["Ga", 0.1667, 0.3333, 0.2257], ["Ga", 0.3333, 0.6667, 0.2257], ["Ga", 0.3333, 0.1667, 0.2257], ["Ga", 0.5, 0.5, 0.2257], ["Ga", 0.6667, 0.8333, 0.2257], ["Ga", 0.5, 0.0, 0.2257], ["Ga", 0.6667, 0.3333, 0.2257], ["Ga", 0.8333, 0.6667, 0.2257], ["Ga", 0.8333, 0.1667, 0.2257], ["N", 0.1667, 0.6667, 0.2396], ["N", 0.3333, 1.0, 0.2396], ["N", 0.1667, 0.1667, 0.2396], ["N", 0.3333, 0.5, 0.2396], ["N", 0.5, 0.8333, 0.2396], ["N", 0.5, 0.3333, 0.2396], ["N", 0.6667, 0.6667, 0.2396], ["N", 0.8333, 1.0, 0.2396], ["N", 0.6667, 0.1667, 0.2396], ["N", 0.8333, 0.5, 0.2396], ["N", 0.0, 0.8333, 0.2396], ["N", 1.0, 0.3333, 0.2396], ["H", 0.3333, 1.0, 0.2618], ["H", 0.1667, 0.1667, 0.2618], ["H", 0.3333, 0.5, 0.2618], ["H", 0.5, 0.8333, 0.2618], ["H", 0.6667, 0.6667, 0.2618], ["H", 0.6667, 0.1667, 0.2618], ["H", 0.8333, 0.5, 0.2618], ["H", 0.0, 0.8333, 0.2618], ["H", 1.0, 0.3333, 0.2618], ["Ga", 0.0145, 0.3506, 0.9391], ["O", 0.4228, 0.8424, 0.7028], ["Ga", 0.3364, 0.4969, 0.9386], ["O", 0.3303, 0.6623, 0.9606], ["Ga", 0.6549, 0.3894, 0.7252], ["O", 0.1668, 0.4919, 0.9155], ["O", 0.7648, 0.3803, 0.9086], ["O", 0.2288, 0.2273, 0.7027], ["O", 0.5316, 0.2432, 0.8038], ["O", 0.8172, 0.7943, 0.6831], ["O", 0.7737, 0.5158, 0.7001], ["Ga", 0.1631, 0.9597, 0.8146], ["O", 0.4769, 0.9902, 0.6493], ["Ga", 0.4683, 0.3081, 0.8869], ["O", 0.9983, 0.9703, 0.958], ["O", 0.8813, 0.6742, 0.6472], ["O", 0.8868, 0.5716, 0.7749], ["Zr", 0.8472, 0.553, 0.9329], ["Ga", 0.7058, 0.6391, 0.876], ["O", 0.4606, 0.6595, 0.9153], ["O", 0.0986, 0.3247, 0.8162], ["Ga", 0.3057, 0.7881, 0.8347], ["O", 0.3984, 0.966, 0.8576], ["O", 0.7482, 0.9927, 0.8466], ["Zr", 0.0225, 0.7325, 0.7525], ["O", 0.0198, 0.3153, 0.7647], ["Ga", 0.9499, 0.3858, 0.7372], ["O", 0.1633, 0.3499, 0.9594], ["O", 0.2048, 0.5901, 0.8147], ["O", 0.0361, 0.228, 0.8672], ["O", 0.6038, 0.7798, 0.6506], ["O", 0.3642, 0.855, 0.9161], ["O", 0.8887, 0.7265, 0.8623], ["O", 0.6293, 0.4488, 0.8714], ["O", 0.395, 0.3676, 0.9156], ["O", 0.4916, 0.8635, 0.8202], ["O", 0.9176, 0.056, 0.7122], ["O", 0.0456, 0.0131, 0.6514], ["O", 0.1448, 0.6906, 0.694], ["Ga", 0.1743, 0.1925, 0.6659], ["O", 0.5057, 0.2597, 0.7022], ["O", 0.5467, 0.5753, 0.7129], ["O", 0.3365, 0.2122, 0.6468], ["O", 0.7669, 0.3306, 0.7452], ["Ga", 0.1648, 0.9821, 0.9447], ["O", 0.8699, 0.0233, 0.7902], ["O", 0.3058, 0.437, 0.86], ["O", 0.898, 0.9338, 0.902], ["O", 0.6374, 0.3342, 0.9593], ["Zr", 0.6869, 0.1795, 0.9295], ["O", 0.7822, 0.7507, 0.7506], ["O", 0.8079, 0.1485, 0.651], ["O", 0.3143, 0.1445, 0.9617], ["Ga", 0.6393, 0.137, 0.6632], ["O", 0.2343, 0.1583, 0.8047], ["O", 0.5481, 0.022, 0.7597], ["O", 0.2372, 0.8217, 0.7506], ["O", 0.175, 0.8318, 0.9607], ["Ga", 0.4142, 0.6158, 0.8769], ["O", 0.099, 0.5616, 0.7481], ["O", 0.6291, 0.831, 0.722], ["Zr", 0.7329, 0.3836, 0.7881], ["O", 0.3796, 0.6497, 0.7576], ["Zr", 0.0331, 0.8402, 0.6758], ["Ga", 0.3141, 0.1339, 0.7138], ["Ga", 0.3965, 0.2721, 0.7817], ["Ga", 0.5026, 0.3216, 0.6654], ["O", 0.3698, 0.4301, 0.7789], ["O", 0.1297, 0.7827, 0.8346], ["O", 0.7472, 0.6574, 0.915], ["Ga", 0.4621, 0.3122, 0.9468], ["Zr", 0.8455, 0.0728, 0.8832], ["O", 0.5494, 0.0074, 0.9591], ["Zr", 0.1275, 0.4551, 0.853], ["Zr", 0.1908, 0.6832, 0.9297], ["O", 0.008, 0.8417, 0.7196], ["O", 0.02, 0.6728, 0.9119], ["O", 0.254, 0.9785, 0.6912], ["Zr", 0.211, 0.485, 0.7798], ["O", 0.6734, 0.8338, 0.9569], ["O", 0.6399, 0.2936, 0.6483], ["O", 0.4587, 0.4668, 0.9643], ["Ga", 0.5267, 0.8481, 0.9336], ["Ga", 0.8475, 0.8555, 0.7846], ["O", 0.9653, 0.4865, 0.8619], ["O", 0.0769, 0.0013, 0.8468], ["Ga", 0.3115, 0.8594, 0.6725], ["Ga", 0.8207, 0.8223, 0.939], ["Ga", 0.8235, 0.8692, 0.7185], ["O", 0.7919, 0.4855, 0.8276], ["O", 0.9781, 0.3445, 0.7001], ["Ga", 0.0207, 0.8945, 0.88], ["O", 0.3466, 0.1314, 0.753], ["O", 0.1473, 0.3322, 0.6505], ["Ga", 0.9204, 0.1997, 0.7956], ["O", 0.2974, 0.5651, 0.7032], ["O", 0.556, 0.5025, 0.6531], ["Zr", 0.5483, 0.6112, 0.755], ["O", 0.6593, 0.9986, 0.9093], ["O", 0.5904, 0.6976, 0.8601], ["O", 0.667, 0.735, 0.7992], ["O", 0.4891, 0.173, 0.9112], ["Ga", 0.3731, 0.9856, 0.7658], ["O", 0.1718, 0.8328, 0.6458], ["O", 0.1801, 0.9655, 0.9046], ["O", 0.3189, 0.6703, 0.6519], ["Ga", 0.7319, 0.6093, 0.6736], ["Ga", 0.959, 0.6322, 0.8397], ["Zr", 0.5564, 0.0853, 0.8259], ["Ga", 0.2674, 0.6923, 0.7274], ["Ga", 0.5832, 0.9692, 0.7257], ["O", 0.77, 0.2269, 0.804], ["Ga", 0.3658, 0.9996, 0.894], ["O", 0.3346, 0.9675, 0.805], ["O", 0.6859, 0.116, 0.7005], ["O", 0.588, 0.4263, 0.7602], ["Zr", 0.1301, 0.5095, 0.6741], ["Zr", 0.4933, 0.6961, 0.6865], ["O", 0.84, 0.2295, 0.9622], ["Ga", 0.7629, 0.385, 0.8655], ["O", 0.2811, 0.6641, 0.8667], ["O", 0.0216, 0.8594, 0.7867], ["O", 0.8401, 0.6855, 0.9636], ["O", 0.9981, 0.4898, 0.6453], ["Ga", 0.6322, 0.8258, 0.8284], ["O", 0.8862, 0.2366, 0.9105], ["O", 0.6599, 0.1983, 0.8601], ["O", 1.0, 0.5132, 0.9579], ["Ga", 0.8709, 0.1566, 0.6901], ["O", 0.3417, 0.1942, 0.8619], ["Zr", 0.1968, 0.2207, 0.8437]]}, "structure_after_r2scan": {"lattice_angstrom": [[9.567, 5.524, 0.0], [-9.567, 5.524, 0.0], [0.0, 0.0, 46.03]], "sites_fractional": [["Ga", 0.0001, 0.4993, 0.6071], ["Ga", 0.1688, 0.8308, 0.6069], ["Ga", 0.0056, 0.9986, 0.611], ["Ga", 0.1666, 0.3345, 0.6102], ["Ga", 0.3352, 0.667, 0.6113], ["Ga", 0.3345, 0.1692, 0.6078], ["Ga", 0.5107, 0.5025, 0.6112], ["Ga", 0.662, 0.8277, 0.6127], ["Ga", 0.4953, 0.9945, 0.6085], ["Ga", 0.669, 0.3294, 0.6079], ["Ga", 0.842, 0.6668, 0.6087], ["Ga", 0.8377, 0.1649, 0.6102], ["N", 0.1704, 0.6649, 0.5943], ["N", 0.3347, 0.0029, 0.5948], ["N", 0.1661, 0.1676, 0.5956], ["N", 0.34, 0.4999, 0.5978], ["N", 0.4998, 0.8313, 0.5957], ["N", 0.5043, 0.3354, 0.5953], ["N", 0.6725, 0.6677, 0.5966], ["N", 0.8342, 0.9944, 0.5982], ["N", 0.6679, 0.161, 0.5959], ["N", 0.8318, 0.4964, 0.5945], ["N", 0.0039, 0.8355, 0.5947], ["N", 0.0002, 0.3294, 0.5949], ["Ga", 0.1679, 0.6664, 0.5527], ["Ga", 0.3338, 0.0007, 0.5527], ["Ga", 0.1658, 0.1667, 0.5533], ["Ga", 0.3345, 0.5003, 0.5543], ["Ga", 0.4999, 0.8325, 0.5536], ["Ga", 0.5008, 0.3345, 0.5531], ["Ga", 0.6672, 0.6671, 0.5539], ["Ga", 0.8331, 0.9985, 0.5545], ["Ga", 0.6671, 0.1656, 0.5533], ["Ga", 0.833, 0.4998, 0.5526], ["Ga", 0.0003, 0.8342, 0.5529], ["Ga", 1.0, 0.3322, 0.553], ["N", 0.0, 0.5, 0.5392], ["N", 0.1667, 0.8333, 0.5392], ["N", 0.0, 0.0, 0.5392], ["N", 0.1667, 0.3333, 0.5392], ["N", 0.3333, 0.6667, 0.5392], ["N", 0.3333, 0.1667, 0.5392], ["N", 0.5, 0.5, 0.5392], ["N", 0.6667, 0.8333, 0.5392], ["N", 0.5, 0.0, 0.5392], ["N", 0.6667, 0.3333, 0.5392], ["N", 0.8333, 0.6667, 0.5392], ["N", 0.8333, 0.1667, 0.5392], ["Ga", 0.0, 0.5, 0.4967], ["Ga", 0.1667, 0.8333, 0.4967], ["Ga", 0.0, 0.0, 0.4967], ["Ga", 0.1667, 0.3333, 0.4967], ["Ga", 0.3333, 0.6667, 0.4967], ["Ga", 0.3333, 0.1667, 0.4967], ["Ga", 0.5, 0.5, 0.4967], ["Ga", 0.6667, 0.8333, 0.4967], ["Ga", 0.5, 0.0, 0.4967], ["Ga", 0.6667, 0.3333, 0.4967], ["Ga", 0.8333, 0.6667, 0.4967], ["Ga", 0.8333, 0.1667, 0.4967], ["N", 0.1667, 0.6667, 0.4828], ["N", 0.3333, 1.0, 0.4828], ["N", 0.1667, 0.1667, 0.4828], ["N", 0.3333, 0.5, 0.4828], ["N", 0.5, 0.8333, 0.4828], ["N", 0.5, 0.3333, 0.4828], ["N", 0.6667, 0.6667, 0.4828], ["N", 0.8333, 1.0, 0.4828], ["N", 0.6667, 0.1667, 0.4828], ["N", 0.8333, 0.5, 0.4828], ["N", 0.0, 0.8333, 0.4828], ["N", 1.0, 0.3333, 0.4828], ["Ga", 0.1667, 0.6667, 0.4403], ["Ga", 0.3333, 1.0, 0.4403], ["Ga", 0.1667, 0.1667, 0.4403], ["Ga", 0.3333, 0.5, 0.4403], ["Ga", 0.5, 0.8333, 0.4403], ["Ga", 0.5, 0.3333, 0.4403], ["Ga", 0.6667, 0.6667, 0.4403], ["Ga", 0.8333, 1.0, 0.4403], ["Ga", 0.6667, 0.1667, 0.4403], ["Ga", 0.8333, 0.5, 0.4403], ["Ga", 0.0, 0.8333, 0.4403], ["Ga", 1.0, 0.3333, 0.4403], ["N", 0.0, 0.5, 0.4264], ["N", 0.1667, 0.8333, 0.4264], ["N", 0.0, 0.0, 0.4264], ["N", 0.1667, 0.3333, 0.4264], ["N", 0.3333, 0.6667, 0.4264], ["N", 0.3333, 0.1667, 0.4264], ["N", 0.5, 0.5, 0.4264], ["N", 0.6667, 0.8333, 0.4264], ["N", 0.5, 0.0, 0.4264], ["N", 0.6667, 0.3333, 0.4264], ["N", 0.8333, 0.6667, 0.4264], ["N", 0.8333, 0.1667, 0.4264], ["Ga", 0.0, 0.5, 0.3839], ["Ga", 0.1667, 0.8333, 0.3839], ["Ga", 0.0, 0.0, 0.3839], ["Ga", 0.1667, 0.3333, 0.3839], ["Ga", 0.3333, 0.6667, 0.3839], ["Ga", 0.3333, 0.1667, 0.3839], ["Ga", 0.5, 0.5, 0.3839], ["Ga", 0.6667, 0.8333, 0.3839], ["Ga", 0.5, 0.0, 0.3839], ["Ga", 0.6667, 0.3333, 0.3839], ["Ga", 0.8333, 0.6667, 0.3839], ["Ga", 0.8333, 0.1667, 0.3839], ["N", 0.1667, 0.6667, 0.3699], ["N", 0.3333, 1.0, 0.3699], ["N", 0.1667, 0.1667, 0.3699], ["N", 0.3333, 0.5, 0.3699], ["N", 0.5, 0.8333, 0.3699], ["N", 0.5, 0.3333, 0.3699], ["N", 0.6667, 0.6667, 0.3699], ["N", 0.8333, 1.0, 0.3699], ["N", 0.6667, 0.1667, 0.3699], ["N", 0.8333, 0.5, 0.3699], ["N", 0.0, 0.8333, 0.3699], ["N", 1.0, 0.3333, 0.3699], ["H", 0.3333, 1.0, 0.3478], ["H", 0.1667, 0.1667, 0.3478], ["H", 0.3333, 0.5, 0.3478], ["H", 0.5, 0.8333, 0.3478], ["H", 0.6667, 0.6667, 0.3478], ["H", 0.6667, 0.1667, 0.3478], ["H", 0.8333, 0.5, 0.3478], ["H", 0.0, 0.8333, 0.3478], ["H", 1.0, 0.3333, 0.3478], ["Ga", 0.9979, 0.5011, 0.9994], ["Ga", 0.166, 0.8326, 0.0008], ["Ga", 0.9969, 0.9986, 0.9985], ["Ga", 0.1659, 0.3364, 0.9998], ["Ga", 0.3316, 0.6678, 0.0007], ["Ga", 0.328, 0.1628, 0.002], ["Ga", 0.4952, 0.5017, 0.0027], ["Ga", 0.6646, 0.8348, 0.9977], ["Ga", 0.5034, 0.002, 0.9979], ["Ga", 0.6613, 0.3338, 0.9999], ["Ga", 0.8326, 0.6716, 0.0025], ["Ga", 0.8314, 0.1743, 0.9998], ["N", 0.1636, 0.6661, 0.0141], ["N", 0.3355, 0.9991, 0.0137], ["N", 0.1614, 0.1662, 0.0133], ["N", 0.3287, 0.5016, 0.0153], ["N", 0.5007, 0.8351, 0.0132], ["N", 0.4952, 0.332, 0.0146], ["N", 0.6638, 0.6702, 0.0143], ["N", 0.832, 0.0033, 0.0118], ["N", 0.6636, 0.1694, 0.0141], ["N", 0.8304, 0.5002, 0.0134], ["N", 0.002, 0.8377, 0.0148], ["N", 0.0003, 0.3372, 0.0141], ["Ga", 0.1661, 0.6663, 0.0564], ["Ga", 0.3346, 0.9996, 0.0562], ["Ga", 0.1653, 0.1666, 0.0561], ["Ga", 0.332, 0.5001, 0.0569], ["Ga", 0.5006, 0.834, 0.0557], ["Ga", 0.4998, 0.333, 0.0568], ["Ga", 0.6661, 0.6679, 0.0566], ["Ga", 0.8331, 0.0004, 0.0553], ["Ga", 0.6658, 0.1667, 0.0562], ["Ga", 0.8331, 0.4994, 0.0562], ["Ga", 0.001, 0.8347, 0.0567], ["Ga", 0.0003, 0.3341, 0.0562], ["N", 0.0, 0.5, 0.0703], ["N", 0.1667, 0.8333, 0.0703], ["N", 0.0, 0.0, 0.0703], ["N", 0.1667, 0.3333, 0.0703], ["N", 0.3333, 0.6667, 0.0703], ["N", 0.3333, 0.1667, 0.0703], ["N", 0.5, 0.5, 0.0703], ["N", 0.6667, 0.8333, 0.0703], ["N", 0.5, 0.0, 0.0703], ["N", 0.6667, 0.3333, 0.0703], ["N", 0.8333, 0.6667, 0.0703], ["N", 0.8333, 0.1667, 0.0703], ["Ga", 0.0, 0.5, 0.1128], ["Ga", 0.1667, 0.8333, 0.1128], ["Ga", 0.0, 0.0, 0.1128], ["Ga", 0.1667, 0.3333, 0.1128], ["Ga", 0.3333, 0.6667, 0.1128], ["Ga", 0.3333, 0.1667, 0.1128], ["Ga", 0.5, 0.5, 0.1128], ["Ga", 0.6667, 0.8333, 0.1128], ["Ga", 0.5, 0.0, 0.1128], ["Ga", 0.6667, 0.3333, 0.1128], ["Ga", 0.8333, 0.6667, 0.1128], ["Ga", 0.8333, 0.1667, 0.1128], ["N", 0.1667, 0.6667, 0.1268], ["N", 0.3333, 1.0, 0.1268], ["N", 0.1667, 0.1667, 0.1268], ["N", 0.3333, 0.5, 0.1268], ["N", 0.5, 0.8333, 0.1268], ["N", 0.5, 0.3333, 0.1268], ["N", 0.6667, 0.6667, 0.1268], ["N", 0.8333, 1.0, 0.1268], ["N", 0.6667, 0.1667, 0.1268], ["N", 0.8333, 0.5, 0.1268], ["N", 0.0, 0.8333, 0.1268], ["N", 1.0, 0.3333, 0.1268], ["Ga", 0.1667, 0.6667, 0.1693], ["Ga", 0.3333, 1.0, 0.1693], ["Ga", 0.1667, 0.1667, 0.1693], ["Ga", 0.3333, 0.5, 0.1693], ["Ga", 0.5, 0.8333, 0.1693], ["Ga", 0.5, 0.3333, 0.1693], ["Ga", 0.6667, 0.6667, 0.1693], ["Ga", 0.8333, 1.0, 0.1693], ["Ga", 0.6667, 0.1667, 0.1693], ["Ga", 0.8333, 0.5, 0.1693], ["Ga", 0.0, 0.8333, 0.1693], ["Ga", 1.0, 0.3333, 0.1693], ["N", 0.0, 0.5, 0.1832], ["N", 0.1667, 0.8333, 0.1832], ["N", 0.0, 0.0, 0.1832], ["N", 0.1667, 0.3333, 0.1832], ["N", 0.3333, 0.6667, 0.1832], ["N", 0.3333, 0.1667, 0.1832], ["N", 0.5, 0.5, 0.1832], ["N", 0.6667, 0.8333, 0.1832], ["N", 0.5, 0.0, 0.1832], ["N", 0.6667, 0.3333, 0.1832], ["N", 0.8333, 0.6667, 0.1832], ["N", 0.8333, 0.1667, 0.1832], ["Ga", 0.0, 0.5, 0.2257], ["Ga", 0.1667, 0.8333, 0.2257], ["Ga", 0.0, 0.0, 0.2257], ["Ga", 0.1667, 0.3333, 0.2257], ["Ga", 0.3333, 0.6667, 0.2257], ["Ga", 0.3333, 0.1667, 0.2257], ["Ga", 0.5, 0.5, 0.2257], ["Ga", 0.6667, 0.8333, 0.2257], ["Ga", 0.5, 0.0, 0.2257], ["Ga", 0.6667, 0.3333, 0.2257], ["Ga", 0.8333, 0.6667, 0.2257], ["Ga", 0.8333, 0.1667, 0.2257], ["N", 0.1667, 0.6667, 0.2396], ["N", 0.3333, 1.0, 0.2396], ["N", 0.1667, 0.1667, 0.2396], ["N", 0.3333, 0.5, 0.2396], ["N", 0.5, 0.8333, 0.2396], ["N", 0.5, 0.3333, 0.2396], ["N", 0.6667, 0.6667, 0.2396], ["N", 0.8333, 1.0, 0.2396], ["N", 0.6667, 0.1667, 0.2396], ["N", 0.8333, 0.5, 0.2396], ["N", 0.0, 0.8333, 0.2396], ["N", 1.0, 0.3333, 0.2396], ["H", 0.3333, 1.0, 0.2618], ["H", 0.1667, 0.1667, 0.2618], ["H", 0.3333, 0.5, 0.2618], ["H", 0.5, 0.8333, 0.2618], ["H", 0.6667, 0.6667, 0.2618], ["H", 0.6667, 0.1667, 0.2618], ["H", 0.8333, 0.5, 0.2618], ["H", 0.0, 0.8333, 0.2618], ["H", 1.0, 0.3333, 0.2618], ["Ga", 0.0152, 0.355, 0.9391], ["O", 0.4266, 0.8432, 0.7024], ["Ga", 0.3363, 0.5039, 0.9388], ["O", 0.3322, 0.669, 0.9606], ["Ga", 0.6622, 0.3825, 0.7256], ["O", 0.1699, 0.4981, 0.9162], ["O", 0.7657, 0.3868, 0.9088], ["O", 0.2385, 0.2303, 0.7032], ["O", 0.5458, 0.2368, 0.8051], ["O", 0.8224, 0.7904, 0.6834], ["O", 0.7768, 0.5096, 0.7002], ["Ga", 0.169, 0.9606, 0.8147], ["O", 0.4791, 0.9902, 0.6495], ["Ga", 0.4686, 0.3121, 0.8865], ["O", 0.997, 0.9726, 0.9573], ["O", 0.884, 0.6716, 0.6472], ["O", 0.8916, 0.5716, 0.7746], ["Zr", 0.8472, 0.5576, 0.9335], ["Ga", 0.7059, 0.6372, 0.8754], ["O", 0.4609, 0.6659, 0.9152], ["O", 0.1133, 0.3266, 0.8149], ["Ga", 0.3111, 0.7954, 0.833], ["O", 0.4188, 0.9747, 0.8579], ["O", 0.7268, 0.9959, 0.8438], ["Zr", 0.034, 0.7308, 0.7527], ["O", 0.0309, 0.3117, 0.7636], ["Ga", 0.9581, 0.3844, 0.7372], ["O", 0.1631, 0.3538, 0.9597], ["O", 0.2042, 0.5891, 0.8128], ["O", 0.0285, 0.2288, 0.8645], ["O", 0.6101, 0.783, 0.6506], ["O", 0.3601, 0.8588, 0.9151], ["O", 0.8888, 0.7303, 0.862], ["O", 0.6305, 0.4467, 0.87], ["O", 0.3983, 0.3747, 0.9151], ["O", 0.4922, 0.8567, 0.8181], ["O", 0.9264, 0.0575, 0.7103], ["O", 0.0491, 0.0105, 0.6515], ["O", 0.1505, 0.6911, 0.694], ["Ga", 0.1764, 0.189, 0.6668], ["O", 0.5103, 0.2563, 0.7026], ["O", 0.5538, 0.577, 0.713], ["O", 0.3389, 0.2127, 0.647], ["O", 0.7759, 0.3281, 0.7459], ["Ga", 0.1645, 0.986, 0.9441], ["O", 0.8812, 0.0208, 0.7921], ["O", 0.3045, 0.4363, 0.8607], ["O", 0.8893, 0.9424, 0.9001], ["O", 0.637, 0.3381, 0.9591], ["Zr", 0.6862, 0.184, 0.9296], ["O", 0.7822, 0.7558, 0.7505], ["O", 0.8097, 0.15, 0.6506], ["O", 0.3138, 0.1487, 0.9611], ["Ga", 0.6417, 0.1386, 0.6631], ["O", 0.2467, 0.1593, 0.8056], ["O", 0.5574, 0.019, 0.7596], ["O", 0.2481, 0.8215, 0.7505], ["O", 0.1739, 0.836, 0.9606], ["Ga", 0.4143, 0.6176, 0.877], ["O", 0.1059, 0.5604, 0.748], ["O", 0.638, 0.8386, 0.7188], ["Zr", 0.7434, 0.3821, 0.7889], ["O", 0.3892, 0.6456, 0.7572], ["Zr", 0.0355, 0.8368, 0.6762], ["Ga", 0.3197, 0.1335, 0.715], ["Ga", 0.4106, 0.2705, 0.783], ["Ga", 0.5035, 0.321, 0.6662], ["O", 0.3802, 0.4275, 0.7794], ["O", 0.135, 0.788, 0.8362], ["O", 0.7479, 0.6614, 0.9143], ["Ga", 0.4621, 0.3174, 0.9464], ["Zr", 0.8358, 0.0869, 0.8808], ["O", 0.5469, 0.0113, 0.9588], ["Zr", 0.1333, 0.4612, 0.8507], ["Zr", 0.1899, 0.6885, 0.9299], ["O", 0.0112, 0.8343, 0.7201], ["O", 0.0193, 0.6758, 0.9122], ["O", 0.2554, 0.9802, 0.6914], ["Zr", 0.2208, 0.4826, 0.7789], ["O", 0.6722, 0.8382, 0.9565], ["O", 0.6394, 0.2929, 0.6481], ["O", 0.4582, 0.4714, 0.964], ["Ga", 0.5244, 0.8535, 0.9332], ["Ga", 0.8549, 0.852, 0.7849], ["O", 0.9755, 0.4938, 0.863], ["O", 0.075, 0.0028, 0.8459], ["Ga", 0.3145, 0.863, 0.6733], ["Ga", 0.818, 0.8282, 0.9377], ["Ga", 0.8271, 0.8713, 0.718], ["O", 0.8014, 0.4859, 0.8283], ["O", 0.9845, 0.3449, 0.7], ["Ga", 0.0147, 0.9025, 0.8797], ["O", 0.3568, 0.1295, 0.7539], ["O", 0.1492, 0.3284, 0.6508], ["Ga", 0.9342, 0.199, 0.7949], ["O", 0.3024, 0.5651, 0.7031], ["O", 0.5595, 0.5021, 0.6533], ["Zr", 0.5557, 0.6047, 0.7552], ["O", 0.6567, 0.0039, 0.9092], ["O", 0.5906, 0.697, 0.8601], ["O", 0.6754, 0.7299, 0.8], ["O", 0.4912, 0.1773, 0.9106], ["Ga", 0.3835, 0.983, 0.767], ["O", 0.175, 0.8308, 0.6461], ["O", 0.176, 0.9685, 0.9041], ["O", 0.3229, 0.6623, 0.6513], ["Ga", 0.7355, 0.6051, 0.6742], ["Ga", 0.9651, 0.6368, 0.8413], ["Zr", 0.5822, 0.0787, 0.8281], ["Ga", 0.2742, 0.6914, 0.7271], ["Ga", 0.5878, 0.9712, 0.7247], ["O", 0.7887, 0.2311, 0.8042], ["Ga", 0.3637, 0.0059, 0.8928], ["O", 0.3364, 0.9587, 0.8055], ["O", 0.691, 0.1212, 0.7003], ["O", 0.5955, 0.4212, 0.7607], ["Zr", 0.1358, 0.5092, 0.6739], ["Zr", 0.4987, 0.6964, 0.686], ["O", 0.8393, 0.2334, 0.9622], ["Ga", 0.7719, 0.3874, 0.8663], ["O", 0.2868, 0.6677, 0.8643], ["O", 0.0303, 0.8593, 0.7864], ["O", 0.8368, 0.6898, 0.9633], ["O", 0.0018, 0.4883, 0.6455], ["Ga", 0.6305, 0.8182, 0.8275], ["O", 0.8874, 0.2416, 0.9106], ["O", 0.6979, 0.1991, 0.8626], ["O", 0.9992, 0.5165, 0.958], ["Ga", 0.8748, 0.1584, 0.6895], ["O", 0.3366, 0.1879, 0.8636], ["Zr", 0.1967, 0.2201, 0.8435]]}, "definitions": "The barrier for holes is the channel's valence edge less the insulator's, and that for electrons is the insulator's conduction edge less the channel's. By our own rule, the glass's valence edge passes over one filled level for every 20 anions, which in oxides usually puts it 0.2 to 0.7 eV under the highest, and with nitrogen can put it further. Its conduction edge passes over up to as many empty levels that are spread over fewer than ten atoms.", "run_times": ["r²SCAN and HSE06 on the channel's crystal (4 atoms): 11 s on 16 vCPUs (Intel Xeon).", "melt, quench and vibrations of the glass with PET-MAD, 6 runs (114 atoms): 2,698 to 2,878 s each on 4 vCPUs (AMD EPYC).", "r²SCAN relaxation of the glass in the DFT code, 6 runs (114 atoms): 90 to 799 s each on 16 vCPUs (AMD EPYC, Intel Xeon).", "levels of the glass in the DFT code, once with HSE06 and twice with dielectric-dependent PBE0, 6 runs (114 atoms): 331 to 737 s each on 16 vCPUs (AMD EPYC, Intel Xeon).", "melt and quench of the insulator on the channel with PET-MAD, 10 runs (299 atoms): 1,353 to 1,959 s each on 16 vCPUs (AMD EPYC).", "r²SCAN relaxation of the stack in the DFT code, 10 runs (389 atoms): 362 to 1,018 s each on 16 vCPUs (Intel Xeon)."]}